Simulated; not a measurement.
{"formula": "Ba3Eu2MoO9", "space_group": "C2/m", "property": "Mössbauer parameters", "of": {"nucleus": "151Eu"}, "method": {"name": "r²SCAN", "program": "dft", "known_error": "In our tests its isomer shifts missed 26 measured ones by 1.3 mm/s on average, of a range of 14."}, "notes": ["The parameters are for atoms at rest. Velocities are for the γ ray of 21.54 keV. The coupling is eQVzz, for the ground level's tabulated quadrupole moment Q of +903 mb (Stone, IAEA, INDC(NDS)-0833, 2021).", "The isomer shift is against EuF₃, from the density at the nucleus by a straight line that is fitted to the measured shifts of 26 sites. It spreads the shifts of Eu(II) about half as widely again as they are measured. For Eu(III) it has held only in oxides and a fluoride. Beside Cl and Br, r²SCAN left that ion partly divalent, and its shift 4 mm/s too low. We haven't compared this nucleus's calculated couplings with measured ones.", "Spin–orbit coupling is left out, which can move the gradients at and beside Eu. In our tests it moved some heavy elements' by next to nothing, and Bi's in Bi₂Se₃ by over half.", "The gradients are those of the magnetic state, whose order, uneven filling of the orbitals or slight distortion can give a site a gradient or an asymmetry that the structure's symmetry forbids.", "The remaining notes are on the crystal's structure and ground state.", "r²SCAN puts Eu's filled 4f levels too high, which narrows the gap of a compound of divalent Eu or closes it, and its volume can be 5% too small. It also binds trivalent Eu too weakly, by about 0.6 eV for each Eu atom beyond its usual error, in our test against measurement.", "Beside the open 4f shell of trivalent Ce, Eu or Yb, the gap in r²SCAN usually opens at the 4f levels, and was 4 to 8 times too narrow in our tests on five oxides.", "r²SCAN can choose the wrong magnetic order, or give one to a crystal that really has none."], "caution": "The crystal's structure or ground state is in some doubt; see the notes after the results.", "structure": {"cell": {"a": 10.593, "b": 6.053, "c": 7.473, "beta": 90.05}, "sites": [["Ba", "2a", 0, 0, 0], ["Ba", "4i", 0.3354, 0, 0.314], ["Eu", "4i", 0.331, 0, 0.823], ["Mo", "2c", 0, 0, 0.5], ["O", "2b", 0, 0.5, 0], ["O", "4e", 0.25, 0.25, 0], ["O", "4i", 0.129, 0, 0.6784], ["O", "8j", 0.0914, 0.2268, 0.3714]], "relaxed_in": "r²SCAN", "starting_structure": "a guess, made by putting other elements into another crystal's structure, and relaxing or resizing it with learned potentials"}, "values": {"sites": {"Eu": {"isomer_shift_mm_per_s": 3.3, "quadrupole_coupling_mm_per_s": null}}}, "ground_state": {"method": "r²SCAN", "program": "dft", "energy_above_hull_meV_per_atom": 31, "magnetic_order": "ferromagnetic", "kind_of_order_is_decided_in_this_method": false}, "notes_on_the_results": {"notes": ["At Eu the calculation gives a quadrupole coupling eQVzz of −3.44 mm/s, from Vzz = −2.74 at 64° to its shortest bond (to O) and η = 0.86, with Vzz in 10²¹ V/m².", "No quadrupole coupling is given as a value, since the f shell isn't half full, and this calculation can't be relied on for which of its orbitals are filled.", "No hyperfine field is given, since in our tests at Eu and Gd its contact part was 3 to 8 times the whole measured field.", "The remaining notes are on the crystal's structure and ground state.", "The crystal's relaxation began in space group P-3m1 with 15 atoms in the primitive cell, and didn't keep that symmetry.", "Another structure of this formula, one built by analogy with a form of Ba₃Er₂MoO₉, in space group C2/c, lies 19 meV per atom below the crystal.", "Its Eu has a moment of about 6 μB, which marks it as trivalent, or nearly so. The real trivalent ion has no moment in its ground state, since its orbital moment, which is left out here, cancels its spin. r²SCAN also puts its one empty majority-spin 4f level at or just above the Fermi level, which closes any real gap or makes it far too narrow.", "The magnetic order is undecided, since the lowest states are too close to rank with confidence."]}, "run_times": {"this_property": ["r²SCAN single point with electric field gradients, 2 runs (30 atoms, spin-polarised): 3.0 min (135 k-points) and 3.8 min (240 k-points) on 16 vCPUs (Intel Xeon)."]}}